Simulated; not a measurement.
{"formula": "PdAu2Al2", "space_group": "Cmc2_1", "property": "relaxed structure and formation energy", "method": {"name": "r²SCAN", "program": "our DFT code", "known_error": "On alloys and other crystals with few anions or none in our tests, it missed measured formation enthalpies by 0.05 eV per atom and volumes by 1.5% on average. Its competing phases and elements may have used any of our builds. Put on one zero, their energies agreed within 0.13 meV per atom in nine of ten, but about one magnetic run in fifty ended in another state."}, "notes": ["A learned potential took the relaxation's first steps, and DFT finished it. No distortion of lower symmetry was looked for, except any that an order of spins or orbitals brings, so the crystal may be unstable against one.", "The values with spin–orbit coupling rest on a further run, with no atom moved. All the others leave it out. In our tests on six compounds, our DFT code and VASP differed by 0.01 eV per atom on average in the coupling's effect on the formation energy.", "The hull is built from a list of measured and predicted phases of these elements, in the same method. Most of those were relaxed by a learned potential and then loosely by DFT, which in a few left the potential's cell as it was.", "In our tests the cohesive energies of 22 transition metals missed by 0.4 eV per atom on average, and a compound carries its elements' errors in proportion.", "The states at the Fermi level are averaged over about 0.1 eV.", "A label such as Au1 counts that element's sites, in the structure's order.", "The formation energy is relative to fcc Pd (ferromagnetic in r²SCAN, unlike the real metal; the moments lower that metal by about 10 meV per Pd atom), fcc Au and fcc Al.", "Our list of phases has no other structure of this formula, so none was compared."], "structure": {"cell": {"a": 4.265, "b": 13.985, "c": 5.374}, "sites": [["Pd", "4a", 0, 0.1325, 0], ["Au", "4a", 0, 0.3279, 0.1648], ["Au", "4a", 0, 0.4641, 0.7464], ["Al", "4a", 0, 0.0579, 0.5352], ["Al", "4a", 0, 0.2798, 0.6766]], "relaxed_in": "r²SCAN", "before_relaxation": {"source": "a calculated one from the Alexandria database", "space_group": "Cmc2_1", "cell": {"a": 4.347, "b": 14.238, "c": 5.305}, "sites": [["Pd", "4a", 0, 0.1344, 0], ["Au", "4a", 0, 0.3296, 0.1599], ["Au", "4a", 0, 0.4621, 0.7331], ["Al", "4a", 0, 0.057, 0.527], ["Al", "4a", 0, 0.2772, 0.6666]]}}, "values": {"formation_energy_eV_per_atom": -0.514, "energy_above_hull_meV_per_atom": 51, "cohesive_energy_eV_per_atom": 4.14, "band_gap_eV": 0.0, "states_at_fermi_level_per_eV_per_atom": 0.29, "unenhanced_sommerfeld_coefficient_mJ_per_K2_per_mol_of_atoms": 0.68, "density_g_per_cm3": 11.49, "volume_Å3_per_atom": 16.03, "magnetic_order": "none", "formation_energy_with_spin_orbit_eV_per_atom": -0.532, "band_gap_with_spin_orbit_eV": 0.0, "states_at_fermi_level_with_spin_orbit_per_eV_per_atom": 0.29, "dimensions_of_bonding": 3, "is_polar": true, "nearest_neighbours_Å": {"Au–Al": 2.6, "Pd–Al": 2.64}, "neighbours": {"Pd": "6 Al (5 at 2.64 to 2.71 and 1 at 3.06 Å) and 5 Au (4 at 2.85 and 1 at 2.87 Å)", "Au1": "6 Al at 2.61 to 2.83 Å, 3 Pd (2 at 2.85 and 1 at 2.87 Å) and 2 Au at 2.94 and 2.95 Å", "Au2": "5 Al (1 at 2.60, 2 at 2.66 and 2 at 2.75 Å), 2 Pd at 2.85 Å and 4 Au (2 at 2.87, 1 at 2.94 and 1 at 2.95 Å)", "Al1": "6 Au (2 at 2.66 and 4 at 2.75 Å), 3 Pd (1 at 2.67, 1 at 2.71 and 1 at 3.06 Å) and 3 Al (2 at 3.14 and 1 at 3.20 Å)", "Al2": "5 Au at 2.60 to 2.83 Å, 3 Pd (2 at 2.64 and 1 at 2.70 Å) and 1 Al at 3.20 Å"}, "lowest_mixture_of_other_formulas": [{"formula": "Au7Al4", "space_group": "P2_1/m", "share_of_atoms": 0.4, "formation_energy_eV_per_atom": -0.349, "structure_is_from": "our own calculations"}, {"formula": "PdAl", "space_group": "P2_13", "share_of_atoms": 0.4, "formation_energy_eV_per_atom": -0.926, "structure_is_from": "the Materials Project"}, {"formula": "Au8Al3", "space_group": "R-3c", "share_of_atoms": 0.2, "formation_energy_eV_per_atom": -0.274, "structure_is_from": "the Materials Project"}], "energy_above_that_mixture_meV_per_atom": 51}, "notes_on_the_results": {"notes": ["No lower state came from starting with parallel or opposed spins."]}, "run_times": {"relaxation_and_ground_state": ["The learned potential PET-MAD, first guess at the structure, which DFT may not use (10 atoms): 15 s on 4 vCPUs (AMD EPYC).", "Our DFT code, r²SCAN single point, 8 runs (10 atoms): from 11 s (200 k-points, light settings) to 29 s (576 k-points) on 4 vCPUs (AMD EPYC), summing to 2.7 min.", "Our DFT code, r²SCAN single point, 5 runs (spin-polarised, light settings): from 9 s (10 atoms, 200 k-points) to 39 s (20 atoms, 150 k-points) on 16 vCPUs (AMD EPYC), summing to 1.8 min.", "Our DFT code, r²SCAN relaxation, 2 runs (10 atoms): 13 s (240 k-points, 6 steps) and 25 s (576 k-points, 7 steps) on 16 vCPUs (AMD EPYC).", "Our DFT code, r²SCAN single point with band energies (10 atoms, 270 k-points, bands at 235 k-points): 13 s on 16 vCPUs (AMD EPYC).", "Our DFT code, r²SCAN single point with density of states (10 atoms, 144 k-points, 1,152-point k-mesh for the density of states): 13 s on 16 vCPUs (AMD EPYC).", "Our DFT code, r²SCAN+SOC single point with density of states (10 atoms, 144 k-points, 1,152-point k-mesh for the density of states): 34 s on 16 vCPUs (AMD EPYC).", "Together these used 67 vCPU-minutes."]}}